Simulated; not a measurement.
{"fragment": "F", "formula": "F", "covered_by": "F*, 15 in the cell, or 12.1 a nm²", "face": "tetragonal WSi₂(112)", "about": "Part of a network of reactions for the thermal atomic layer deposition of WSi2 on itself. The slab was cut from the crystal at rev-vdW-DF2's lattice (a = 3.226, c = 7.858 Å), and is 8.4 Å thick, with its lowest 57% of atoms held and Si outermost. In rev-vdW-DF2 it had the lowest surface energy of 19 endings of 9 low-index faces that aren't polar, each in its smallest cell, at chemical potentials midway between those of the film's equilibria with its two neighbouring solids. In rev-vdW-DF2's tests of this slab with Cl, CO and an adatom, a finer k-mesh than the energies' moved an energy of adsorption by up to 0.005 eV (0.3%), a wider cell (where the site was the same) by 0.04 eV (2.4%), and more held layers by 0.09 eV (5.5%), where the percentages are of those energies' mean size. Its outer atoms shift off their symmetric places, in patterns that lie within 0.02 eV a cell of one another. The film is taken to be this form of the crystal, though it may grow in another, or be amorphous.", "method": "Plane-wave PAW DFT in our DFT code. rev-vdW-DF2 made the structures and vibrations, from starts that learned potentials proposed, and r²SCAN+rVV10, optB88-vdW and RPBE are single points on those structures. optB88-vdW is close kin to rev-vdW-DF2, so their agreement shows little. RPBE has no dispersion, so it binds large fragments too weakly, to the slab and to each other. A star marks what is adsorbed. Energies are electronic, with no zero-point energy unless they say so. PET-MAD ran with D3 dispersion. The slab is W24Si60, with its lowest 48 atoms held, in a cell of 1.24 nm² by 25 Å, with a dipole correction. Its k-mesh is 2×2 shifted for structures and 3×3 for energies, which are extrapolated from a Gaussian smearing of 0.2 eV. Each energy had a search for lower electronic states. rev-vdW-DF2's also tested for a magnet, and the other methods have spin only where it found one. In a bond or a structure the slab's atoms are marked (s) and the layer's (l), and z is from the slab's highest atom under the layer alone. Atoms count as bonded within 1.22 times the sum of their covalent radii plus 0.1 Å, and hollows of different stacking aren't told apart. Wavenumbers are with the slab held still, so by the reduced mass the stretch of a bond to one of its atoms is too low, by up to about half where that atom is much the lighter. The layer is held still too, so the stretch of a heavy atom's bond to one of its light atoms can be several times too low. The layer's copies are spectators, and whatever the equation names is added to them. Every structure has that same count, which stay whole on the slab but are arranged anew, and its energy is taken against the layer alone, as its own search arranged it, which needn't be the lowest way. What is added can squeeze the spectators into the rest of a small cell, which can cost more than on a wide face at this coverage. Only a metal atom that is added, bare or in a complex, may bond to spectators, and not if one of its ligands is their like. Any other bond to one counts as another species, and so as another step. Whether such a layer would form, or last at a process's temperature, isn't tested here.", "the_layer_alone_in_rev-vdW-DF2": {"copies_by_their_bonds": {"F to 1 Si": 10, "F to 1 Si and 1 W": 4, "F to 2 Si": 1}, "it_rebuilds_the_face": "It moves atoms of the slab by up to about 1.5 Å."}, "known_errors": ["Against 9 binding energies of H, O and small molecules on Ru, Rh and Ir, derived from measurements, the mean absolute error was 0.33 eV (29% of the mean size) in rev-vdW-DF2, 0.49 (43%) in r²SCAN+rVV10, 0.33 (29%) in optB88-vdW and 0.29 (25%) in RPBE. In rev-vdW-DF2, all of them were too strong. RPBE's error is mostly that of NH₃ and two alkanes, which it binds too weakly or not at all. In rev-vdW-DF2, 7 differences between them of over 0.2 eV (0.61 on average) were 25% off, and 100% had the right sign. So rev-vdW-DF2 missed our pass mark (0.2 eV and 25%, with differences under 50% off and 85% right in sign). Trends between faces are barely tested. No measured case had a halogen, a precursor or a large ligand, or was on Mo or a compound.", "That check is of clean faces. Among spectators only two values were checked, water's binding among O on Ru and CO's barrier to burning among O on Rh (with 0.44 of a layer, against the measured 0.5), and the mean absolute error was 0.18 eV (20% of the mean size) in rev-vdW-DF2, 0.33 (37%) in r²SCAN+rVV10, 0.18 (21%) in optB88-vdW and 0.27 (30%) in RPBE. These are too few for a pass.", "A lower arrangement may exist. A fragment that is no step's reactant has seldom had such a start.", "Of 161 random states and tops on covered faces, a search twice as long from another seed found one lower by over 0.1 eV for 29 (18%), by 1.12 eV at most, and only a higher one for 25. It found one for 1 of the 2 that had none.", "In 14 random cases with no spin in the narrower cells, VASP's r²SCAN+rVV10 gave the saddles' heights over their two ends within 0.008 eV of this program's on average (1.0% of their mean size), and 0.04 eV at worst."], "search": "The learned potential PET-MAD relaxed 124 starts, and then 64 changes to the lowest. Some were set aside, as one of the slab's atoms left its site (7 starts). Another learned potential relaxed the lowest again. DFT relaxed 5 of the proposed structures.", "reaction": "F(g) → F*", "its_energy_eV": {"covered": {"rev-vdW-DF2": -4.75, "r²SCAN+rVV10": -4.61, "optB88-vdW": -4.84, "RPBE": -4.18, "range": "0.66 eV, 14% of their mean size (0.23 eV without RPBE)", "signs": "agree"}, "clean": {"rev-vdW-DF2": -5.66, "r²SCAN+rVV10": -5.61, "optB88-vdW": -5.63, "RPBE": -5.26}}, "rise_from_the_clean_face_eV": {"rev-vdW-DF2": 0.91, "r²SCAN+rVV10": 1.0, "optB88-vdW": 0.79, "RPBE": 1.08, "range": "0.29 eV, 31% of their mean size (0.21 eV without RPBE)", "signs": "agree"}, "in_rev-vdW-DF2": {"bonded": "F to 1 Si", "bonded_on_the_clean_face": "F to 1 Si", "bonds_to_the_slab_Å": {"F1–Si(s)": [1.6]}, "bader_charge_e": -0.83, "work_function_eV": {"the_layer_alone": 6.52, "with_it": 6.68}, "to_the_nearest_spectators_Å": ["F1–F(l) 2.62", "F1–F(l) 2.72", "F1–F(l) 2.75"], "structure_Å": "F1 0.00 0.00 0.57; Si(s) 0.50 0.34 -0.91; F(l) 2.52 0.18 1.29; F(l) -2.42 0.91 -0.28; F(l) 1.60 2.14 -0.08"}, "notes_on_the_results": {"doubts": ["F*, with the layer, moves an atom of the slab by about 1.53 Å, so it doesn't simply lie on the face as that was cut."]}, "run_times": ["a search for a fragment's layers with the learned potential PET-MAD (113 atoms): 4,293 s on 16 vCPUs (AMD EPYC).", "anneals by molecular dynamics, and relaxations with a learned potential, and not DFT (99 atoms): 111 s on one shared H100.", "relaxations with a learned potential, and not DFT, 2 runs (99 to 100 atoms): 1 to 3 s each on one shared H100.", "rev-vdW-DF2 relaxation of a slab in our DFT code, 10 runs (99 to 100 atoms): 69 to 222 s each on 16 vCPUs (AMD EPYC, Intel Xeon).", "rev-vdW-DF2 single point on a slab in our DFT code, with a search for lower electronic states, 3 runs (99 to 100 atoms): 65 to 290 s each on 16 vCPUs (AMD EPYC, Intel Xeon).", "a search for a fragment's poses with the learned potential PET-MAD (85 atoms): 71 s on 16 vCPUs (AMD EPYC).", "a search for a fragment's poses among spectators with the learned potential PET-MAD (100 atoms): 935 s on 16 vCPUs (AMD EPYC).", "r²SCAN+rVV10 single point on a slab in our DFT code, with a search for lower electronic states, 2 runs (99 to 100 atoms): 165 to 242 s each on 16 vCPUs (AMD EPYC, Intel Xeon).", "optB88-vdW single point on a slab in our DFT code, with a search for lower electronic states, 2 runs (99 to 100 atoms): 46 to 93 s each on 16 vCPUs (AMD EPYC, Intel Xeon).", "RPBE single point on a slab in our DFT code, with a search for lower electronic states, 2 runs (99 to 100 atoms): 32 to 41 s each on 16 vCPUs (AMD EPYC).", "rev-vdW-DF2 force constants of an adsorbate by finite differences in our DFT code (100 atoms): 84 s on 16 vCPUs (Intel Xeon)."]}